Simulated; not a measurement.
{"formula": "AlI3", "space_group": "P2_1/c", "property": "relaxed structure and ground state", "method": {"name": "rVV10", "program": "VASP 6.6.1", "in_general": "The crystal is relaxed with density functional theory in VASP, a plane-wave PAW code, using rVV10, a nonlocal van der Waals functional, with spin. DFT starts from a learned potential's guess (PET-MAD or PET-OMat) where that lies near the starting structure, and from the starting structure too where the guess goes far. A few collinear magnetic orders are tried wherever a moment survives, and the relaxation keeps the starting symmetry unless such an order lowers it. All this is at 0 K, for perfectly ordered crystals, without zero-point energy, spin–orbit coupling or a Hubbard U. VASP gives the energies, forces and stresses, and our own optimiser moves the atoms and the cell, with the stress corrected for the finite cutoff.", "caveats": ["Spin–orbit coupling, which is left out, may narrow this gap. In our tests on 207 iodides, pooled over methods from PBE and r²SCAN to hybrids and G₀W₀, it took 0.2 eV off the gap in the median, and up to 0.5."]}, "values": {"volume_Å3_per_atom": 40.63, "density_g_per_cm3": 4.17, "formation_energy_eV_per_atom": -0.619, "band_gap_eV": 2.68, "least_direct_gap_eV": 2.7, "magnetic_order": "none"}, "structure": {"cell": {"a": 9.597, "b": 6.004, "c": 11.85, "beta": 107.8}, "sites": [["Al", "4e", 0.1979, 0.0014, 0.049], ["I", "4e", 0.0006, 0.7344, 0.3791], ["I", "4e", 0.3326, 0.2415, 0.4506], ["I", "4e", 0.3342, 0.7548, 0.714]], "relaxed_in": "rVV10", "starting_structure": "a measured one from the Crystallography Open Database", "before_relaxation": {"space_group": "P2_1/c", "cell": {"a": 9.591, "b": 6.069, "c": 11.902, "beta": 108.05}, "sites": [["Al", "4e", 0.1947, 0.0019, 0.0485], ["I", "4e", 0.0008, 0.7312, 0.3833], ["I", "4e", 0.3274, 0.2495, 0.4538], ["I", "4e", 0.3295, 0.7448, 0.7094]]}}, "measured": ["Measured at an unlisted temperature: a = 9.591 Å, b = 6.069 Å, c = 11.902 Å and β = 108.05° (Zeitschrift für Kristallographie 219, 88, 2004; COD 8104000). The relaxed volume is 1.3% smaller. In the measured cell, the relaxed fractional coordinates put every atom within 0.09 Å of its measured place."], "notes_on_the_results": {"notes": ["Relaxed AlI₃: space group P2_1/c, 16 atoms in the primitive cell, 40.63 Å³ per atom, 4.17 g/cm³", "Neighbours: Al has 4 I (2 at 2.52 and 2 at 2.70 Å) [AlI₄ tetrahedron, angles 96 to 121°]. I1 has 2 Al at 2.70 Å (84° apart). I2 has 1 Al at 2.52 Å. I3 has 1 Al at 2.52 Å. The shortest Al–Al distance is 3.62 Å.", "The strongest bonds, judged by their lengths, form separate Al₂I₆ groups, and the shortest contact between those is I–I at 4.10 Å.", "Formation energy: −0.619 eV per atom, from fcc Al (space group Fm-3m) and solid I₂ (space group Cmce).", "Magnetism: no moments survive from a start with parallel spins.", "Band gap (rVV10): 2.68 eV, indirect, from a point near k = (0.35, 0.36, 0.3) to Γ. The least direct gap is 2.70 eV, at Γ. Spin–orbit coupling, which is left out, may narrow this gap. In our tests on 207 iodides, pooled over methods from PBE and r²SCAN to hybrids and G₀W₀, it took 0.2 eV off the gap in the median, and up to 0.5. Here k is in the reciprocal axes of the conventional cell."]}, "run_times": {"this_calculation": ["VASP, rVV10 single point (16 atoms, 9 k-points, spin-polarised, light settings): 49 s on 32 vCPUs (AMD EPYC).", "The learned potential PET-OMat, finite-difference Hessian to precondition DFT's relaxation, 2 runs (16 atoms): 10 to 11 s each on 4 vCPUs (AMD EPYC).", "VASP, rVV10 relaxation, 2 runs (16 atoms): 3.5 min (9 k-points, 7 steps) and 3.8 min (36 k-points, 3 steps) on 32 vCPUs (AMD EPYC).", "VASP, rVV10 single point with band energies (16 atoms, 18 k-points, bands at 101 k-points): 2.4 min on 32 vCPUs (AMD EPYC).", "Together these used 5.6 vCPU-hours."]}}